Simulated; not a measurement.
{"material": "amorphous Si₆₆Zn₁₈Al₁₆ oxide", "nominal_atomic_percent": {"Al": 5.84, "O": 63.5, "Si": 24.09, "Zn": 6.57}, "how_its_cells_were_made": "The learned potential PET-MAD-S 1.6 cooled 6 melts of about 101 atoms (starting temperature 4000 to 4400 K) at 89 to 96 K/ps, with its pressure corrected to DFT's, to 45% of their starting temperature, and then to 300 K in a few ps. VASP, in r²SCAN+rVV10 without spin, then relaxed each glass's atoms and volume at 0 K. Springs kept the hot anions from pairing. So fast a quench leaves more disorder than a real glass has, and the composition may really crystallise or unmix.", "cell": "Number 5 of 6. One cell's values scatter about the glass's.", "atoms_in_the_cell": {"Al": 6, "O": 66, "Si": 25, "Zn": 7}, "structure": {"method": "A learned potential's quench, last relaxed in r²SCAN+rVV10 by our DFT code.", "cubic_cell_side_angstrom": 11.155, "positions_angstrom": {"Al": [[4.45, 9.66, 9.03], [6.04, 3.16, 2.58], [4.11, 10.73, 6.03], [7.52, 10.21, 0.7], [8.38, 4.64, 0.83], [1.85, 7.8, 7.81]], "O": [[3.69, 9.67, 4.75], [5.08, 9.61, 7.32], [4.27, 3.89, 10.33], [0.08, 5.61, 4.72], [8.28, 9.1, 3.94], [2.84, 2.23, 8.86], [4.5, 8.92, 10.77], [8.65, 0.37, 1.24], [7.1, 10.44, 10.17], [5.24, 4.51, 3.44], [8.82, 4.53, 10.36], [6.1, 9.81, 1.57], [3.73, 6.39, 10.79], [3.66, 8.94, 2.16], [0.65, 11.09, 5.14], [3.38, 6.45, 3.85], [9.17, 2.95, 1.24], [2.52, 6.85, 6.49], [7.53, 2.46, 3.24], [9.64, 0.03, 4.07], [10.62, 4.98, 8.54], [5.0, 7.09, 6.37], [4.21, 5.6, 8.32], [1.94, 8.37, 0.06], [0.48, 9.73, 1.78], [1.33, 6.65, 8.98], [6.18, 5.8, 10.09], [1.1, 9.13, 7.07], [10.66, 7.59, 0.38], [2.57, 3.98, 3.93], [9.97, 9.39, 5.94], [8.09, 5.79, 8.23], [6.84, 0.78, 8.04], [11.12, 9.88, 10.31], [7.18, 8.24, 6.01], [10.56, 1.28, 10.77], [8.67, 6.55, 4.58], [4.13, 4.77, 5.79], [6.29, 7.35, 3.63], [0.91, 2.31, 5.18], [10.34, 2.14, 3.47], [7.98, 1.73, 10.29], [3.39, 10.94, 9.27], [3.27, 8.27, 8.84], [7.72, 10.88, 5.88], [9.34, 0.03, 8.85], [0.86, 0.55, 8.64], [5.33, 0.77, 5.76], [2.85, 0.43, 6.84], [9.27, 4.22, 5.69], [2.57, 0.78, 2.68], [9.27, 4.5, 3.14], [1.74, 4.52, 7.37], [2.67, 2.26, 0.41], [1.01, 8.69, 4.41], [7.35, 2.4, 6.06], [8.27, 7.51, 10.24], [6.78, 4.34, 1.44], [8.69, 9.0, 1.18], [8.51, 6.32, 1.37], [1.63, 4.23, 10.01], [4.79, 2.13, 2.06], [9.82, 1.64, 6.13], [4.02, 0.02, 0.7], [6.39, 7.86, 8.52], [8.81, 3.21, 8.05]], "Si": [[8.84, 2.87, 6.47], [10.8, 0.14, 9.59], [9.04, 2.88, 2.94], [3.52, 1.35, 1.46], [7.27, 6.71, 9.28], [6.77, 0.93, 6.4], [8.86, 10.15, 5.05], [2.82, 3.13, 10.2], [3.2, 7.85, 10.44], [2.47, 0.74, 8.36], [1.07, 5.07, 8.71], [0.46, 8.92, 0.37], [9.12, 1.6, 0.27], [7.59, 7.75, 4.51], [9.1, 4.61, 8.81], [3.87, 5.98, 6.8], [5.93, 8.21, 7.01], [3.85, 4.91, 4.19], [7.81, 0.44, 9.27], [4.63, 5.38, 9.86], [9.67, 5.28, 4.54], [9.05, 7.57, 0.51], [0.43, 9.56, 5.67], [4.58, 9.74, 1.12], [10.81, 1.26, 4.86]], "Zn": [[2.26, 2.13, 3.9], [6.48, 5.89, 2.48], [2.22, 9.94, 3.25], [1.6, 6.89, 4.6], [9.91, 10.31, 2.34], [1.16, 4.12, 5.65], [4.41, 8.14, 3.85]]}}, "density": {"method": "The volume that VASP's r²SCAN+rVV10 gave after the learned potential's quench.", "known_error": "It was 4% from the measured density (root mean square) in 45 oxide glasses and dense films.", "g_per_cm3": 2.84}, "thermal_conductivity": {"method": "Calculated by the harmonic theory of Allen and Feldman, in r²SCAN+rVV10 without spin, by our plane-wave PAW DFT code. That relaxed the cell's atoms again at its volume, to 0.003 eV/Å, and found its force constants by perturbation theory, at 500 eV and Γ. They were interpolated to 4×4×4 wavevectors, with the long-ranged forces of the Born charges. A mode's diffusivity sums its couplings to the others by the heat flux, and we gave that sum's delta function a Gaussian's standard deviation of 1.4 meV, which is four spacings of the lower half of the modes. The modes have Bose–Einstein statistics, and the structure is frozen at every temperature. Anharmonicity, the long free paths of sound waves, any electrons' heat and a film's interfaces are left out.", "known_error": "It usually reads low, and it failed its check on films. For about 55 bulk oxide glasses at room temperature, it gave a median 0.8 of the measured value, and 0.65 to 1.1 for eight in ten. About a quarter of those were measured as diffusivities, which we multiplied by our own heat capacities. For 19 oxide and nitride films the median was 0.8 too, but that range was 0.5 to 1.6, and it predicted the changes between one laboratory's films no better than assuming none. In–Zn and In–Ga–Zn oxides read 0.45 to 0.75, and no oxide of Hf or Zr could be checked. Other temperatures are nearly unchecked, and the cold values can be much lower still, as Si₃N₄'s was at 100 K.", "at_300_k_w_per_m_k": 0.9, "along_x_y_and_z_at_300_k_w_per_m_k": [0.959, 0.983, 0.757], "by_temperature_w_per_m_k": {"100 K": 0.462, "150 K": 0.632, "200 K": 0.75, "250 K": 0.835, "300 K": 0.9, "400 K": 0.988, "500 K": 1.04, "600 K": 1.08}}, "dielectric_response": {"method": "Perturbation theory in r²SCAN+rVV10 by our DFT code, on a shifted 2×2×2 mesh, with the ions' part from the harmonic modes at Γ. One soft mode can dominate that part in a cell.", "known_error": "These weren't themselves checked against measurements. In 356 oxide cells both constants were a median 2% above those of a method in VASP, whose static constant erred by about 25% against measured oxides. That one was 1.6 to 1.8 times too high for five of nine films with much La or Zr, and only 0.4 to 0.6 of the four highest measured constants, those of Nb₂O₅, SrTa₂O₆, LaLuO₃ and a bismuth borate.", "electronic_dielectric_constant": 2.47, "static_dielectric_constant": 5.84, "mean_born_charges_e": {"Al": 2.69, "O": -1.69, "Si": 3.24, "Zn": 2.03}}, "run_times": ["r²SCAN+rVV10 relaxation, perturbation theory with a field and Allen–Feldman sums in our DFT code (104 atoms): 536 s on 16 vCPUs (AMD EPYC)."]}